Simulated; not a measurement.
{"formula": "Nb5MnRu6", "space_group": "Immm", "property": "plasma frequency and Fermi velocity", "method": {"name": "r²SCAN", "program": "The DFT code and BoltzTraP2 26.3.1", "known_error": "In our tests on 28 metals, its plasma frequencies missed the measured ones by 13% in the median and were mostly too high, most of all in the magnets Fe and FeSn, at 1.7 and 2.6 times the measured."}, "notes": ["BoltzTraP2 interpolated the bands from 4698 irreducible k-points. The sums over the Fermi surface are at 300 K, without spin–orbit coupling. The plasma frequency is Drude's, unscreened. All electrons are taken to have one mean free path λ, which isn't calculated. Correlations that make electrons heavier are left out.", "These are the figures of the magnetic order that is given, and can change much with that order.", "The remaining notes are on the crystal's structure and ground state.", "r²SCAN can give a metal moments that are too large, or that the real one lacks, and can choose the wrong order."], "values": {"plasma_frequency_eV": 2.69, "rms_fermi_velocity_1e5_m_per_s": 2.74, "resistivity_times_mean_free_path_1e-16_ohm_m2": 21.5, "lowest_plasma_frequency_eV": 2.43, "highest_plasma_frequency_eV": 2.88, "resistivity_times_mean_free_path_along_best_axis_1e-16_ohm_m2": 17.6, "resistivity_times_mean_free_path_along_worst_axis_1e-16_ohm_m2": 28.7}, "structure": {"cell": {"a": 4.396, "b": 6.427, "c": 13.136}, "sites": [["Nb", "2a", 0, 0, 0], ["Nb", "4i", 0, 0, 0.3357], ["Nb", "4j", 0.5, 0, 0.1577], ["Mn", "2d", 0.5, 0, 0.5], ["Ru", "4h", 0, 0.2407, 0.5], ["Ru", "8l", 0, 0.2557, 0.17]], "relaxed_in": "r²SCAN", "starting_structure": "a calculated one from the Alexandria database"}, "ground_state": {"method": "r²SCAN", "program": "dft", "energy_above_hull_meV_per_atom": 20, "magnetic_order": "antiferromagnetic"}, "notes_on_the_results": {"notes": ["The plasma frequency is 2.88 eV along b, 2.73 along a and 2.43 along c, with a root mean square of 2.69. On their own k-mesh, these sums have 0.57 states per eV and atom at the Fermi level.", "The resistivity times λ is 17.6 × 10⁻¹⁶ Ω m² along b, 20.7 along a and 28.7 along c, with a harmonic mean of 21.5."]}, "run_times": {"this_property": ["r²SCAN single point with band energies, 41 runs (24 atoms, 240 k-points, spin-polarised): from 49 s (bands at 50 k-points) to 4.2 min (bands at 261 k-points) on 16 vCPUs, summing to 67 min.", "BoltzTraP2, band interpolation and Boltzmann transport, 5 runs (24 atoms, 34 bands): from 5 s (50 irreducible k-points) to 35 s (1,740 irreducible k-points) on 4 vCPUs (AMD EPYC), summing to 69 s.", "BoltzTraP2, band interpolation and Boltzmann transport (24 atoms, 34 bands, 4,698 irreducible k-points): 1.8 min on 32 vCPUs (AMD EPYC).", "Together these used 19 vCPU-hours."]}}